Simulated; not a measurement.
{"formula": "Tm6ReO12", "space_group": "R-3", "property": "dielectric response", "method": {"name": "r²SCAN finite displacements for the vibrations and the Born charges, by forces and Berry phases, and HSE06 perturbation theory for the electronic permittivity, at 0 K, in its magnetic order", "program": "our DFT code", "known_error": "In our tests of this method on magnetic insulators in which HSE06 gave a value, most of them with a U, the electronic permittivity was typically 5% from the measured one (12 crystals, whose mean errors reached 10%), and the static one typically 7% (15, many measured at room temperature, whose mean errors reached 21%), but no tested crystal had 4f in the core or had a moment on a 4d or 5d metal."}, "notes": ["Perturbation theory here doesn't take r²SCAN with spin, so the electronic permittivity is HSE06's, on the same structure.", "The indices and the reflectance, at normal incidence, hold well below the gap and above the vibrations, and the polarisability is by Clausius and Mossotti's relation. A single permittivity is a mean over directions, and the single index and the reflectance follow from the mean electronic permittivity. The principal indices are listed lowest first, and the birefringence is their spread.", "Tensors have x along a and y in the plane of a and b, and a Born tensor is that of the atom at its site's listed position, with a row for each direction of the field. An element's sites are numbered in the structure's order.", "The listed frequencies are harmonic, at Γ and transverse, with each degenerate set given once. Stability away from Γ wasn't calculated.", "The values leave out spin–orbit coupling.", "The remaining notes are on the crystal's structure and ground state.", "Tm is calculated as trivalent, with its 4f electrons held in the core, so their moment and levels are left out. Its PAW file is pslibrary's, regenerated with an added f projector that was set by agreement with VASP.", "Tm's empty 4f level may really lie below the conduction band, and narrow the gap.", "The ground state's values with spin–orbit coupling are our DFT code's without it, plus the changes that VASP finds in r²SCAN, since our DFT code can't add it with our PAW files that hold 4f electrons in the core.", "The magnetic orders were compared without spin–orbit coupling, which is strong on Re, and can change which is lowest.", "r²SCAN can choose the wrong magnetic order, or give one to a crystal that really has none."], "caution": "Some of these results are doubtful; see the notes after them.", "structure": {"cell": {"a": 9.605, "c": 9.116}, "sites": [["Tm", "18f", 0.0405, 0.2536, 0.6433], ["Re", "3a", 0, 0, 0], ["O", "18f", 0.0315, 0.2221, 0.3992], ["O", "18f", 0.0368, 0.1863, 0.8882]], "relaxed_in": "r²SCAN", "starting_structure": "a measured one from the Crystallography Open Database"}, "values": {"static_permittivity": 19.7, "electronic_permittivity": 4.17, "ionic_permittivity": 15.5, "refractive_index": 2.04, "principal_refractive_indices": [2.002, 2.061, 2.061], "birefringence": 0.059, "reflectance_below_the_gap": 0.117, "electronic_polarisability_Å3_per_formula_unit": 29.8, "static_permittivity_tensor": [[21.6, 0, 0], [0, 21.6, 0], [0, 0, 15.8]], "electronic_permittivity_tensor": [[4.25, 0, 0], [0, 4.25, 0], [0, 0, 4.01]], "born_charges_e": [{"site": "Tm", "mean": 3.87, "tensor": [[3.96, 0.31, -0.31], [0.25, 3.85, -0.3], [-0.39, 0.2, 3.82]]}, {"site": "Re", "mean": 7.38, "tensor": [[7.98, -0.23, 0], [0.23, 7.98, 0], [0, 0, 6.18]]}, {"site": "O1", "mean": -2.56, "tensor": [[-2.79, -0.23, -0.12], [-0.18, -2.52, 0.12], [-0.02, -0.1, -2.37]]}, {"site": "O2", "mean": -2.54, "tensor": [[-1.96, 0.71, -0.35], [0.63, -3.19, 1.07], [-0.43, 1.26, -2.48]]}], "infrared_active_frequencies_cm-1": [97, 109, 137, 152, 171, 190, 257, 265, 329, 347, 379, 389, 411, 440, 519, 563, 595, 605], "permittivity_that_each_adds": [0.07, 1.57, 4.05, 0.28, 0.39, 0.0, 0.35, 1.12, 2.13, 3.94, 0.15, 0.18, 0.0, 0.72, 0.09, 0.18, 0.06, 0.19], "other_optical_frequencies_cm-1": [83, 100, 114, 130, 165, 191, 254, 257, 321, 371, 405, 415, 430, 490, 525, 560, 664, 783], "highest_polar_longitudinal_frequency_cm-1": 710}, "ground_state": {"method": "r²SCAN", "program": "our DFT code", "energy_above_hull_meV_per_atom": 0, "magnetic_order_without_4f_moments": "ferromagnetic", "kind_of_order_is_decided_in_this_method": false}, "notes_on_the_results": {"notes": ["Of the 15.5 that the ions add to the mean permittivity, 4.05 comes from the vibration at 137 cm⁻¹ (kinetic energy 37% Tm, 36% O and 28% Re), 3.94 from that at 347 cm⁻¹ (83% O) and 2.13 from that at 329 cm⁻¹ (90% O). The lowest vibration that adds 0.1 or more is at 109 cm⁻¹ (80% Tm and 15% Re), and adds 1.57. The polar vibrations' mean frequency, weighted by what each adds and taken over inverse squares, is 184 cm⁻¹.", "The lowest optical vibration's kinetic energy is 92% Tm, and the highest one's 100% O.", "Where the gap without exact exchange is narrow or closed, as it is here, HSE06's electronic permittivity can be far off.", "The structure's symmetry forbids piezoelectricity.", "For comparison, the crystal was relaxed again and calculated wholly in PBEsol, with a U of 2.5 eV on Re. Its volume there is 1.2% smaller. Its gap on the k-mesh is then 0.72 eV. That gives a mean electronic permittivity of 4.95 and a static one of 20.2, with the lowest vibration at 81 cm⁻¹. That relaxation, and any run in PBEsol with phonons or Berry phases, count in this record's times, but not in its values.", "The remaining notes are on the crystal's structure and ground state.", "The magnetic order is undecided, since the lowest states are too close to rank with confidence.", "Without a U, the gap in r²SCAN of a compound with moments on an open d shell can be several times too narrow."]}, "run_times": {"this_property": ["Our DFT code, r²SCAN finite-difference Γ-point phonons with their ground state (19 atoms, 160 k-points, spin-polarised): 8.9 min on 16 vCPUs (AMD EPYC).", "Our DFT code, r²SCAN single point with Berry-phase polarisation, 20 runs (19 atoms, 6×6×6 k-mesh, spin-polarised): 15 to 75 s each on 16 vCPUs (AMD EPYC), summing to 18 min.", "Our DFT code, HSE06 single point (19 atoms, 54 k-points, spin-polarised): 3.7 min on 16 vCPUs (AMD EPYC).", "Our DFT code, HSE06 DFPT permittivity and Born charges with their ground state (19 atoms, 54 k-points, spin-polarised): 34 min on 32 vCPUs (Intel Xeon).", "Our DFT code, PBEsol+U single point, 4 runs (19 atoms, spin-polarised): from 8 s (3×3×3 k-mesh, light settings) to 22 s (54 k-points) on 4 vCPUs (AMD EPYC), summing to 56 s.", "Our DFT code, PBEsol+U single point (19 atoms, 160 k-points, spin-polarised): 14 s on 16 vCPUs (AMD EPYC).", "Our DFT code, PBEsol+U search for the lowest filling of the orbitals, 2 runs (19 atoms, 3×3×3 k-mesh, spin-polarised, light settings): 7 s to 1.8 min each on 4 vCPUs (AMD EPYC).", "Our DFT code, PBEsol+U relaxation (19 atoms, 100 k-points, spin-polarised, 8 steps): 53 s on 16 vCPUs (AMD EPYC).", "Our DFT code, PBEsol+U single point with band energies, 3 runs (19 atoms, 160 k-points, spin-polarised): from 10 s (bands at 38 k-points) to 23 s (bands at 109 k-points) on 16 vCPUs (AMD EPYC), summing to 49 s.", "Our DFT code, PBEsol+U DFPT Γ-point phonons, permittivity and Born charges with their ground state (19 atoms, 160 k-points, 160-point k-mesh for the field's response in a reduced basis, spin-polarised): 24 min on 16 vCPUs (AMD EPYC).", "Together these used 33 vCPU-hours."]}}